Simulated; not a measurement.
{"subject": "A step of wet etching: the Si–Si bond of SiH(OSiH₃)₂–SiH₃, attacked in water by H₂O₂ with NH₃, as an oxidant, with 3 further water molecules", "context": "The cluster is a free molecule that stands for one site of silicon's native oxide, with no lattice to hold it. The etchant is met in the SC-1 clean. Clusters and etchants are crossed systematically, so this needn't be a workable etch, and one step's rate isn't a film's etch rate.", "cluster_smiles": "[SiH3]O[SiH:1](O[SiH3])[SiH3:2]", "etchant_smiles": "[OH:3][OH:4].N", "numbered_atoms": "1 is the centre, 2 leaves it, and 3 or an atom like it attacks, and parts from 4. Protons on N, O, S and halogens are free to move, so the names are of the starting forms.", "total_charge": 0, "method": {"search": "A learned potential (OrbMol-v2), with a correction for the solvent that we fitted to DFT, searched at random for the complexes, intermediates and saddles, with protons passing directly or by way of the other molecules. It kept only paths on which the named etchant breaks the named bond, though a water may bind the centre too, and which leave the cluster's other bonds whole. So an attack by another of the molecules, on another bond or on a capping group may be faster. Most of that search ran on a quicker network that we taught to copy the potential, which then refined the lowest. All structures are closed shells, so no path by way of radicals, or of the solid's own electrons and holes, was searched.", "structures_and_vibrations": "B3LYP-D4 in PySCF, in a C-PCM continuum of water with SMD's radii (but at least 2 Å for metals), then converged the lowest candidates, followed each saddle downhill to both its ends by relaxations in short steps, and gave the vibrations, by differences of its forces. Its basis is def2-SVP on H to F, and def2-TZVP on heavier atoms without the main groups' f functions, with diffuse functions on N, chalcogens and halogens. Every structure, vibration and energy here is from DFT or beyond. ", "energies": "Final energies are single points by PySCF, in the def2-TZVPD basis with density fitting, in SMD's continuum of water at 25 °C, with SMD18's radii for Br and I and at least 2 Å for each metal. Elements past Kr have def2's scalar-relativistic core potentials, and there is no other relativity, no spin–orbit coupling and no counterpoise correction. The second continuum is C-PCM, with 1.2 times the van der Waals radii (1.32 Å for H, and at least 2.4 Å for metals) and no surface tensions. The values in a vacuum are on the same structures. There most ions with two or more negative charges don't bind their last electrons, which only the basis holds in. CCSD(T) is a composite estimate of its basis limit in a vacuum, with ωB97M-V's solvation energy added: Hartree–Fock in quadruple zeta, MP2's correlation extrapolated from triple and quadruple zeta (both by PySCF), and Psi4's DLPNO-CCSD(T) less its local MP2 in triple zeta, with its normal cut-offs, but for a tight one on pairs and looser ones on triples. The bases are jun-cc-pV(n+d)Z for H, B to F and Al to Cl, cc-pwCVnZ for the d block, and aug-cc-pwCVnZ less its highest diffuse shell for the heavier p block, with core potentials from Cu on. The d block's outer cores and the heavier p block's d shells are correlated, and other cores are frozen. On 14 small reactions of ours, the local approximation was 0.014 eV (0.6% of their mean size) from canonical CCSD(T) on average, and at most 0.04 eV (3%), and bound every complex a little too weakly.", "charges_and_bond_orders": "Charges, Wiberg's bond orders (both in intrinsic atomic orbitals) and frontier levels are ωB97M-V's in SMD. Atoms are numbered by their lines in that point's own structure, and angles are in degrees.", "free_energies": "A free energy adds to each method's energy the zero-point and thermal terms of a rigid rotor and harmonic oscillator, with Grimme's free-rotor entropy for soft modes, at 1 mol/L. Each state is the lowest arrangement that was found for it, with no symmetry number or entropy of conformers, so values are for one bond. Changes of conformer and of hydrogen bonds, the moves of protons away from an intermediate's centre or within the reactants' and products' complexes, and a metal's uptake of water are all taken to be fast.", "barriers_and_rates": "The barrier is the largest rise in free energy along the path, from the separate reactants, their complex, or any intermediate that is reached before that rise's top. B3LYP-D4, with estimated thermal terms, judges which minima off the path are so reached. But where such a minimum seemed deep enough to raise the barrier, and its way in lay within about 30 kJ/mol of that top, ωB97M-V at 25 °C settles it for all methods. Every method's barrier is along the path that is lowest by ωB97M-V, which needn't be its own lowest. Rates are Eyring's, with no tunnelling or recrossing. The continuum is that of pure water at 25 °C at every temperature, which is a rough stand-in for a hot or concentrated bath, and its own entropy is counted in the energy. Bringing molecules together costs a gas's entropy here, so a barrier from the separate reactants probably grows too fast with temperature, by roughly 15 kJ/mol in 100 K, and these rates give no reliable activation energy."}, "known_errors": "These calculations missed their check against measurements, in every method. On 31 measured rates of molecules in water, ωB97M-V's barriers are 13 kJ/mol (17%) off on average, which is over a hundredfold in rate. It orders 49 of 53 clearly different pairs of molecules' rates rightly, but its differences are about as far off as the measured ones are large. Against 19 etch rates of Si, Ge and their compounds, each taken as one site's barrier, it's 27 kJ/mol (30%) off, and orders only 16 of 21 clear pairs rightly, so it doesn't predict selectivities. Its 22 activation energies are 30 kJ/mol (51%) too low on average. No molecule tested an oxidation, fluoride's attack on Si, or any bond of Si or Ge but Si–O, and nothing tested HfO₂, ZrO₂, a low-k film or any III–V compound but AlN. For Si–Si and Si–H bonds, ωB97M-V's barriers are 4 kJ/mol (5%) off on average against five etch rates of silicon, in baths with no oxidant. In our oxidations by peroxides, ωB97M-V is on average 14 kJ/mol (about 12% of the barrier) above CCSD(T) at 100 highest saddles whose O–O is over 1.7 Å, by up to 49, but on average level with it at 292 shorter ones. So a barrier with a long O–O is probably too high, and its choice between two mechanisms with unlike O–O lengths is unreliable. The products' complex is the lowest oxidised form that was found, which may lie further steps beyond the last saddle. In our own tests, three new searches in place of the one, with an earlier and less thorough way of following them up, moved 102 barriers by 4 kJ/mol (6%) on average, 13 of them by over 10, and by at most 26. Converging and vibrating the structures again in a triple-zeta basis on every atom moved 21 smaller cases' barriers by 1.2 kJ/mol (1.4%) on average, and by at most 4. The forces leave out the grid's response. Adding it, on a finer grid, moved 34 structures' free energies by 0.3 kJ/mol on average (0.4% of a typical barrier), and by at most 3.", "separate_reactants": {"about": "The zero of every level is the cluster alone at 1 mol/L, and the etchant together with its waters at 1 mol/L, each in the continuum. That leaves out the coming together of NH₃ and H₂O₂ from a dilute bath, whose free energy is +3 kJ/mol by ωB97M-V at 1 mol/L, from three waters round each.", "cluster": {"centre": "Si3", "centre's_charge": 1.24, "centre's_neighbours": [{"atoms": "Si3–Si4", "group": "SiH₃, which leaves", "length_ang": 2.351, "bond_order": 0.93, "charge": 0.31}, {"atoms": "Si3–O2", "group": "O(Si)", "length_ang": 1.641, "bond_order": 0.73, "charge": -1.01, "hydrogen_bonds_accepted": 0, "angle_from_the_leaving_atom": 110}, {"atoms": "Si3–O5", "group": "O(Si)", "length_ang": 1.641, "bond_order": 0.73, "charge": -1.01, "hydrogen_bonds_accepted": 0, "angle_from_the_leaving_atom": 110}, {"atoms": "Si3–H10", "group": "H", "length_ang": 1.479, "bond_order": 0.88, "charge": -0.18, "angle_from_the_leaving_atom": 114}], "highest_filled_eV": -9.711, "lowest_empty_eV": 0.897}, "etchant_with_its_waters": {"molecules": "H₂O₂ + NH₃ + 3 H₂O", "highest_filled_eV": -10.094}}, "mechanism": "oxidation in several steps", "lowest_path_found": [{"point": "the reactants' complex", "molecules": "Si₄H₁₀O₂ + H₂O₂ + NH₃ + 3 H₂O", "free_energy_at_25_C_kJ_per_mol": {"ωB97M-V": 35.5, "PBE0-D3(BJ)": 31.7, "r²SCAN-D4": 34.1, "LC-ωPBE-D3(BJ)": 34.6, "ωB97M-V in C-PCM": 43.9}, "energy_without_thermal_terms_by_ωB97M-V_kJ_per_mol": -30.7, "centre": "Si3", "centre's_charge": 1.2, "centre's_neighbours": [{"atoms": "Si3–Si6", "group": "SiH₃, which leaves", "length_ang": 2.352, "bond_order": 0.93, "charge": 0.33}, {"atoms": "Si3–O2", "group": "O(Si)", "length_ang": 1.652, "bond_order": 0.72, "charge": -1.0, "hydrogen_bonds_accepted": 1, "angle_from_the_leaving_atom": 111}, {"atoms": "Si3–O4", "group": "O(Si)", "length_ang": 1.654, "bond_order": 0.72, "charge": -1.0, "hydrogen_bonds_accepted": 1, "angle_from_the_leaving_atom": 110}, {"atoms": "Si3–H16", "group": "H", "length_ang": 1.476, "bond_order": 0.89, "charge": -0.16, "angle_from_the_leaving_atom": 115}]}, {"point": "held point 1", "what": "No lower saddle was found for this part, in which Si3–O8 forms. In its place this is the structure relaxed with Si3–O8 held apart, from which DFT falls to the bonded side when it's let go.", "force_left_on_that_bond_eV_per_ang": 0.11, "free_energy_at_25_C_kJ_per_mol": {"ωB97M-V": 57.4, "PBE0-D3(BJ)": 56.7, "r²SCAN-D4": 50.2, "LC-ωPBE-D3(BJ)": 58.1, "ωB97M-V in C-PCM": 66.5}, "energy_without_thermal_terms_by_ωB97M-V_kJ_per_mol": -7.7, "centre": "Si3", "centre's_charge": 1.21, "centre's_neighbours": [{"atoms": "Si3–Si6", "group": "SiH₃, which leaves", "length_ang": 2.349, "bond_order": 0.94, "charge": 0.35}, {"atoms": "Si3–O2", "group": "O(Si)", "length_ang": 1.66, "bond_order": 0.7, "charge": -1.0, "hydrogen_bonds_accepted": 1, "angle_from_the_leaving_atom": 109}, {"atoms": "Si3–O4", "group": "O(Si)", "length_ang": 1.644, "bond_order": 0.73, "charge": -1.01, "hydrogen_bonds_accepted": 0, "angle_from_the_leaving_atom": 111}, {"atoms": "Si3–O8", "group": "O(O)", "length_ang": 3.366, "bond_order": 0, "charge": -0.56, "hydrogen_bonds_accepted": 2, "angle_from_the_leaving_atom": 67}, {"atoms": "Si3–H16", "group": "H", "length_ang": 1.48, "bond_order": 0.88, "charge": -0.18, "angle_from_the_leaving_atom": 114}]}, {"point": "intermediate 1", "what": "an adduct", "molecules": "Si₄H₁₁O₄⁻ + NH₄⁺ + 3 H₂O", "free_energy_at_25_C_kJ_per_mol": {"ωB97M-V": 21.2, "PBE0-D3(BJ)": 24.2, "r²SCAN-D4": 17.1, "LC-ωPBE-D3(BJ)": 24.7, "ωB97M-V in C-PCM": 27.8}, "energy_without_thermal_terms_by_ωB97M-V_kJ_per_mol": -56.0, "centre": "Si3", "centre's_charge": 1.19, "centre's_neighbours": [{"atoms": "Si3–Si6", "group": "SiH₃, which leaves", "length_ang": 2.368, "bond_order": 0.89, "charge": 0.3}, {"atoms": "Si3–O2", "group": "O(Si)", "length_ang": 1.707, "bond_order": 0.64, "charge": -1.0, "hydrogen_bonds_accepted": 1, "angle_from_the_leaving_atom": 126}, {"atoms": "Si3–O4", "group": "O(Si)", "length_ang": 1.805, "bond_order": 0.48, "charge": -1.02, "hydrogen_bonds_accepted": 1, "angle_from_the_leaving_atom": 88}, {"atoms": "Si3–O7", "group": "O(O)", "length_ang": 1.821, "bond_order": 0.51, "charge": -0.54, "hydrogen_bonds_accepted": 1, "angle_from_the_leaving_atom": 85}, {"atoms": "Si3–H16", "group": "H", "length_ang": 1.49, "bond_order": 0.84, "charge": -0.22, "angle_from_the_leaving_atom": 122}]}, {"point": "saddle 1", "what": "Between the two ends of its descents, Si6–O7 forms, Si3–Si6 breaks, O7–O8 breaks and H29 moves from N9 to O8.", "unstable_mode_per_cm": "461i", "that_mode_mostly_changes": ["O7–O8", "Si6–O7"], "free_energy_at_25_C_kJ_per_mol": {"ωB97M-V": 53.3, "PBE0-D3(BJ)": 46.8, "r²SCAN-D4": 14.5, "LC-ωPBE-D3(BJ)": 75.8, "ωB97M-V in C-PCM": 57.6}, "energy_without_thermal_terms_by_ωB97M-V_kJ_per_mol": -19.8, "centre": "Si3", "centre's_charge": 1.33, "centre's_neighbours": [{"atoms": "Si3–Si6", "group": "SiH₃, which leaves", "length_ang": 2.443, "bond_order": 0.67, "charge": 0.32}, {"atoms": "Si3–O2", "group": "O(Si)", "length_ang": 1.731, "bond_order": 0.55, "charge": -1.03, "hydrogen_bonds_accepted": 0, "angle_from_the_leaving_atom": 87}, {"atoms": "Si3–O4", "group": "O(Si)", "length_ang": 1.692, "bond_order": 0.64, "charge": -1.0, "hydrogen_bonds_accepted": 1, "angle_from_the_leaving_atom": 114}, {"atoms": "Si3–O7", "group": "O(O)", "length_ang": 1.739, "bond_order": 0.61, "charge": -0.57, "hydrogen_bonds_accepted": 0, "angle_from_the_leaving_atom": 72}, {"atoms": "Si3–H16", "group": "H", "length_ang": 1.492, "bond_order": 0.82, "charge": -0.24, "angle_from_the_leaving_atom": 135}], "other_changing_bonds": [{"atoms": "Si6–O7", "length_ang": 2.52, "bond_order": 0.18}, {"atoms": "O7–O8", "length_ang": 1.638, "bond_order": 0.76}]}, {"point": "the products' complex", "molecules": "Si₃H₈O₃ + SiH₃O⁻ + NH₄⁺ + 3 H₂O", "free_energy_at_25_C_kJ_per_mol": {"ωB97M-V": -522.7, "PBE0-D3(BJ)": -505.5, "r²SCAN-D4": -523.9, "LC-ωPBE-D3(BJ)": -514.4, "ωB97M-V in C-PCM": -519.2}, "energy_without_thermal_terms_by_ωB97M-V_kJ_per_mol": -598.4, "centre": "Si3", "centre's_charge": 1.67, "centre's_neighbours": [{"atoms": "Si3–Si6", "group": "SiH₃(O), which leaves", "length_ang": 4.47, "bond_order": 0, "charge": 1.0}, {"atoms": "Si3–O2", "group": "O(Si)", "length_ang": 1.637, "bond_order": 0.72, "charge": -1.02, "hydrogen_bonds_accepted": 0}, {"atoms": "Si3–O4", "group": "O(Si)", "length_ang": 1.634, "bond_order": 0.71, "charge": -1.02, "hydrogen_bonds_accepted": 0}, {"atoms": "Si3–O11", "group": "OH", "length_ang": 1.623, "bond_order": 0.81, "charge": -0.93, "hydrogen_bonds_accepted": 1}, {"atoms": "Si3–H16", "group": "H", "length_ang": 1.47, "bond_order": 0.85, "charge": -0.21}]}], "barrier": {"at_25_C_kJ_per_mol": {"ωB97M-V": 57.4, "LC-ωPBE-D3(BJ)": 75.8}, "range_over_the_methods_kJ_per_mol": 25.6, "that_range_as_percent_of_ωB97M-V's_barrier": 45, "by_ωB97M-V_it_runs": "from the separate reactants to held point 1", "its_parts_by_ωB97M-V_kJ_per_mol": {"energy_in_a_vacuum": 24.7, "the_continuum": -32.4, "zero_point_energy": 6.5, "thermal_enthalpy": -1.5, "minus_T_times_entropy": 60.1}, "the_same_rise_by_the_structures'_B3LYP-D4_kJ_per_mol": 51.4}, "rates": [{"celsius": 25, "barrier_by_ωB97M-V_kJ_per_mol": 57.4, "log10_of_the_rate_per_second_with_1_mol_per_L_of_etchant_with_its_parts_together": {"ωB97M-V": 2.7, "PBE0-D3(BJ)": 2.9, "r²SCAN-D4": 4.0, "LC-ωPBE-D3(BJ)": -0.5, "ωB97M-V in C-PCM": 1.1}}, {"celsius": 80, "barrier_by_ωB97M-V_kJ_per_mol": 68.6, "log10_of_the_rate_per_second_with_1_mol_per_L_of_etchant_with_its_parts_together": {"ωB97M-V": 2.7, "PBE0-D3(BJ)": 2.8, "r²SCAN-D4": 3.8, "LC-ωPBE-D3(BJ)": -0.1, "ωB97M-V in C-PCM": 1.4}}], "net_reaction": {"about": "That bond's reaction with the neutral reagent, between separate molecules in the continuum with no explicit water, each at 1 mol/L but for water, which is pure. The path's own products may differ from these, as by taking up water. Against eight measured equilibria, ωB97M-V's net reactions are 28 kJ/mol (109%) too favourable for the four in which HF replaces a borate's OH, and 6 (47%) off on average for the rest.", "smiles": "OO + [SiH3]O[SiH]([SiH3])O[SiH3] >> O + [SiH3]O[SiH](O[SiH3])O[SiH3]", "free_energy_at_25_C_kJ_per_mol": {"ωB97M-V": -552.4, "PBE0-D3(BJ)": -525.6, "r²SCAN-D4": -540.8, "LC-ωPBE-D3(BJ)": -540.3, "CCSD(T)": -562.0, "ωB97M-V in C-PCM": -553.8}, "energy_without_thermal_terms_by_ωB97M-V_kJ_per_mol": -570.7}, "other_saddles_or_held_points": {"about": "These are the structures' own B3LYP-D4 energies, with no thermal terms, above the reactants' complex. None is on the paths above.", "list": [{"between": ["intermediate 1", "an intermediate with the bond whole"], "is_a_saddle": true, "energy_kJ_per_mol": 33.0, "changing_bonds_ang": ["Si–O 2.77", "Si–O 2.23"]}, {"between": ["the reactants' complex", "an intermediate with the bond whole"], "is_a_saddle": true, "energy_kJ_per_mol": 38.1, "changing_bonds_ang": ["Si–O 2.50", "O–H 1.39", "N–H 1.16"]}]}, "starts_in_the_search": 8854, "doubts": ["Some of these results are doubtful; see the notes after them."], "series": ["SiH–SiH₃, with SiH₃ or OSiH₃ on the centre, in which what changes is the number of OSiH₃ groups on the centre", "SiH(OSiH₃)₂–SiH₃ with each etchant"], "structures_ang": {"the separate cluster": ["Si -0.130 -2.521 0.706", "O -0.187 -1.541 -0.617", "Si -0.222 -0.019 -1.230", "Si -2.047 1.151 -0.322", "O 1.175 0.759 -0.861", "Si 2.127 1.476 0.278", "H 1.213 -2.439 1.330", "H -1.158 -2.097 1.688", "H -0.397 -3.907 0.261", "H -0.267 -0.149 -2.703", "H -3.322 0.463 -0.657", "H -2.097 2.537 -0.858", "H -1.918 1.218 1.158", "H 3.106 2.340 -0.419", "H 1.288 2.294 1.187", "H 2.836 0.436 1.060"], "the reactants' complex": ["Si 2.204 2.027 -0.227", "O 0.607 1.602 -0.395", "Si -0.824 1.590 0.430", "O -0.979 0.131 1.194", "Si -0.430 -0.656 2.552", "Si -0.886 3.332 2.008", "O 0.782 -2.490 -1.764", "O -0.282 -3.377 -1.357", "N 2.317 -2.338 0.399", "O -2.586 -0.268 -2.883", "O 0.132 -0.024 -2.788", "O -2.280 -1.762 -0.594", "H 2.693 2.476 -1.548", "H 2.975 0.850 0.234", "H 2.307 3.120 0.769", "H -1.898 1.642 -0.582", "H -0.687 -2.098 2.353", "H -1.162 -0.153 3.737", "H 1.021 -0.403 2.712", "H -2.248 3.412 2.598", "H -0.552 4.628 1.364", "H 0.093 3.057 3.092", "H 1.368 -2.420 -0.917", "H -1.008 -2.751 -1.069", "H 2.489 -1.377 0.702", "H 1.924 -2.838 1.201", "H 3.232 -2.756 0.214", "H -1.610 -0.093 -2.911", "H -2.990 0.595 -2.704", "H 0.341 -0.913 -2.410", "H 0.331 0.597 -2.065", "H -1.911 -1.129 0.050", "H -2.483 -1.214 -1.393"], "held point 1": ["Si 1.206 -2.647 -0.557", "O 0.746 -1.101 -0.957", "Si 1.480 0.306 -1.441", "O 2.798 -0.096 -2.337", "Si 3.370 -0.645 -3.784", "Si -0.047 1.574 -2.697", "O -1.827 -0.395 -0.015", "O -1.354 0.961 0.254", "N 0.284 0.601 2.208", "O -3.201 1.887 1.873", "O -2.049 0.648 3.995", "O -2.117 -1.728 2.436", "H 1.847 -3.292 -1.727", "H -0.022 -3.375 -0.172", "H 2.160 -2.607 0.577", "H 2.001 0.994 -0.238", "H 4.258 0.386 -4.370", "H 4.133 -1.892 -3.549", "H 2.239 -0.915 -4.705", "H 0.537 1.811 -4.048", "H -0.282 2.898 -2.068", "H -1.334 0.859 -2.876", "H -1.044 -0.794 -0.448", "H -0.283 0.633 3.069", "H 1.005 1.327 2.247", "H -0.405 0.765 1.328", "H 0.743 -0.312 2.145", "H -2.511 1.565 1.206", "H -3.163 2.854 1.837", "H -2.481 0.810 4.847", "H -2.544 1.189 3.325", "H -2.129 -0.989 3.078", "H -2.012 -1.280 1.566"], "intermediate 1": ["Si 0.041 -2.450 -1.055", "O 0.730 -1.060 -0.476", "Si 0.766 -0.447 1.117", "O -0.881 -1.106 1.448", "Si -1.427 -2.037 2.682", "Si -0.035 1.677 1.791", "O 2.323 0.422 0.742", "O 3.360 -0.451 0.193", "N 0.815 1.130 -2.336", "O 2.679 2.626 -0.802", "O -1.893 1.779 -1.952", "O -2.861 -0.056 -0.148", "H 0.246 -3.574 -0.111", "H -1.406 -2.287 -1.324", "H 0.729 -2.751 -2.334", "H 1.435 -1.386 2.062", "H -0.760 -3.365 2.697", "H -1.187 -1.390 4.000", "H -2.888 -2.235 2.507", "H 0.939 2.803 1.807", "H -1.176 2.105 0.937", "H -0.570 1.551 3.178", "H 0.916 0.255 -1.788", "H 2.904 -0.840 -0.578", "H 1.453 1.839 -1.916", "H 1.066 0.964 -3.315", "H -0.184 1.437 -2.264", "H 2.573 1.884 -0.152", "H 2.355 3.414 -0.341", "H -2.449 1.694 -2.741", "H -2.246 1.108 -1.313", "H -2.147 -0.440 0.418", "H -3.220 -0.814 -0.633"], "saddle 1": ["Si -4.175 0.043 -0.734", "O -2.581 0.326 -0.935", "Si -1.154 0.725 -0.040", "O -0.198 -0.538 -0.634", "Si -0.653 -1.866 -1.508", "Si -1.065 2.772 -1.372", "O 0.107 1.734 0.603", "O 0.917 1.147 1.900", "N 0.984 -1.638 2.177", "O 2.546 -0.085 -1.036", "O 3.389 1.691 0.930", "O 2.956 -2.404 0.330", "H -4.606 -1.026 -1.671", "H -4.475 -0.393 0.657", "H -4.968 1.267 -1.020", "H -1.713 0.351 1.292", "H -1.097 -1.500 -2.874", "H -1.733 -2.618 -0.824", "H 0.545 -2.733 -1.611", "H -2.315 3.538 -1.088", "H 0.052 3.752 -1.300", "H -1.147 2.341 -2.801", "H 0.073 -2.069 1.987", "H 1.577 -0.102 -0.886", "H 1.697 -1.992 1.492", "H 1.272 -1.885 3.130", "H 2.662 -3.131 -0.240", "H 2.888 0.593 -0.408", "H 0.904 -0.596 2.094", "H 3.433 2.616 0.645", "H 2.511 1.601 1.379", "H 0.490 1.667 2.602", "H 2.881 -1.590 -0.235"], "the products' complex": ["Si 1.118 3.256 -0.211", "O 1.372 2.196 1.026", "Si 0.706 0.959 1.868", "O -0.912 1.024 1.655", "Si -2.412 1.603 1.994", "Si 2.494 -0.121 -2.083", "O 1.343 -0.781 -1.158", "O 0.678 -3.348 -1.107", "N -1.261 -0.157 -1.437", "O -0.274 -2.809 1.441", "O 1.280 -0.466 1.346", "O -2.591 -1.674 0.548", "H 0.620 2.539 -1.409", "H 0.115 4.269 0.199", "H 2.405 3.920 -0.518", "H 1.042 1.113 3.291", "H -2.306 2.966 2.573", "H -3.090 0.710 2.962", "H -3.188 1.664 0.735", "H 3.250 0.947 -1.362", "H 3.501 -1.128 -2.539", "H 1.930 0.509 -3.314", "H -1.408 0.846 -1.290", "H 0.995 -2.400 -1.185", "H -1.594 -0.403 -2.374", "H -0.221 -0.386 -1.353", "H -1.803 -0.699 -0.723", "H 0.261 -1.996 1.576", "H 0.056 -3.142 0.572", "H -3.136 -2.385 0.178", "H 1.346 -0.603 0.316", "H -1.794 -2.132 0.924", "H 1.480 -3.890 -1.142"]}, "notes_on_the_results": {"doubts": ["The highest point of the climb is held point 1, and no saddle, so the barrier is only a rough one."]}, "run_times": ["search by a learned potential (OrbMol-v2) plus a model of solvation (33 atoms): 935 s on 32 vCPUs (AMD EPYC).", "convergence of saddles, with the descents to their ends, by B3LYP-D4 in C-PCM water, in PySCF, 4 runs (33 atoms): 646 to 1,094 s each on 16 vCPUs (AMD EPYC, Intel Xeon).", "relaxation of the lowest candidates by B3LYP-D4 in C-PCM water, in PySCF, 3 runs (33 atoms): 486 to 595 s each on 16 vCPUs (AMD EPYC, Intel Xeon).", "vibrations by B3LYP-D4 in C-PCM water, in PySCF, 5 runs (33 atoms): 698 to 1,234 s each on 32 vCPUs (AMD EPYC, Intel Xeon).", "search by a learned potential (OrbMol-v2) plus a model of solvation, 3 runs (16 to 17 atoms): 148 to 508 s each on 16 vCPUs (AMD EPYC).", "relaxation of the lowest candidates by B3LYP-D4 in C-PCM water, in PySCF, 4 runs (3 to 17 atoms): 17 to 212 s each on 4 vCPUs (AMD EPYC).", "vibrations by B3LYP-D4 in C-PCM water, in PySCF, 3 runs (16 to 17 atoms): 131 to 191 s each on 16 vCPUs (AMD EPYC, Intel Xeon).", "search by a learned potential (OrbMol-v2) plus a model of solvation, 2 runs (3 to 4 atoms): 10 to 60 s each on 4 vCPUs (AMD EPYC).", "vibrations by B3LYP-D4 in C-PCM water, in PySCF, 2 runs (3 to 4 atoms): 7 to 13 s each on 4 vCPUs (AMD EPYC).", "relaxation of the lowest candidates by B3LYP-D4 in C-PCM water, in PySCF (17 atoms): 175 s on 8 vCPUs (AMD EPYC).", "def2-TZVPD single points in PySCF, in four functionals in SMD water, and in ωB97M-V also in C-PCM and a vacuum, 5 runs (33 atoms): 921 to 1,249 s each on 8 vCPUs (AMD EPYC, Intel Xeon).", "def2-TZVPD single points in PySCF, in four functionals in SMD water, and in ωB97M-V also in C-PCM and a vacuum, 5 runs (3 to 17 atoms): 18 to 277 s each on 4 vCPUs (AMD EPYC)."]}